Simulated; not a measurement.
{"formula": "C14H17BrCl2N2S", "space_group": "P-1", "property": "electric field gradients and quadrupole couplings", "method": {"name": "r²SCAN+rVV10", "program": "dft", "known_error": "In our tests on 74 crystals, 83 quadrupole couplings of various elements lay typically 10% from the measured ones, and within 25% four times in five, though small ones can be far off."}, "notes": ["The gradients are for atoms at rest. Vzz is the tensor's principal value of largest size. A coupling is the size of eQVzz/h, for the isotope's tabulated quadrupole moment Q (Stone, IAEA, INDC(NDS)-0833, 2021). A site's number counts its element's sites in the structure's order.", "Our tests had no ²H, and no ¹⁴N in a molecule. Where water or a CH₃, NH₃ or NH₄ group turns, a measured coupling is an average, and can be far smaller.", "The remaining notes are on the crystal's structure and ground state.", "In a crystal of molecules, the gap in r²SCAN+rVV10 was typically 35 to 45% narrower than by G₀W₀ in our tests."], "caution": "Some of these results are doubtful; see the notes after them.", "structure": {"cell": {"a": 8.658, "b": 9.304, "c": 11.606, "alpha": 103.27, "beta": 90.19, "gamma": 117.27}, "sites": [["C", "2i", -0.0034, 0.8131, 0.5532], ["C", "2i", 0.0146, 0.4376, 0.7224], ["C", "2i", 0.0464, 0.82, 0.4395], ["C", "2i", 0.0736, 0.3101, 0.6687], ["C", "2i", 0.0854, 0.5722, 0.8186], ["C", "2i", 0.1044, 0.9287, 0.6555], ["C", "2i", 0.16, 0.4105, 0.2405], ["C", "2i", 0.2087, 0.9517, 0.4323], ["C", "2i", 0.2355, 0.7343, 0.0252], ["C", "2i", 0.2562, 0.6522, 0.9], ["C", "2i", 0.2669, 0.0534, 0.6434], ["C", "2i", 0.3172, 0.5249, 0.9101], ["C", "2i", 0.3215, 0.068, 0.5326], ["C", "2i", 0.3953, 0.7873, 0.8475], ["H", "2i", 0.0152, 0.7609, 0.9035], ["H", "2i", 0.0823, 0.2488, 0.7365], ["H", "2i", 0.0632, 0.9264, 0.7434], ["H", "2i", 0.1326, 0.2838, 0.4405], ["H", "2i", 0.1326, 0.644, 0.0642], ["H", "2i", 0.2046, 0.3731, 0.6424], ["H", "2i", 0.2069, 0.8376, 0.0274], ["H", "2i", 0.2177, 0.4199, 0.9395], ["H", "2i", 0.2357, 0.2366, 0.1739], ["H", "2i", 0.3531, 0.4753, 0.8263], ["H", "2i", 0.3581, 0.7866, 0.0831], ["H", "2i", 0.3624, 0.3875, 0.306], ["H", "2i", 0.3585, 0.8836, 0.8417], ["H", "2i", 0.413, 0.7323, 0.758], ["H", "2i", 0.4342, 0.5873, 0.9756], ["H", "2i", 0.4448, 0.1701, 0.5238], ["H", "2i", 0.4796, 0.1515, 0.095], ["N", "2i", 0.0165, 0.3463, 0.1628], ["N", "2i", 0.2719, 0.3487, 0.2335], ["S", "2i", 0.1781, 0.5819, 0.346], ["Br", "1a", 0, 0, 0], ["Br", "1h", 0.5, 0.5, 0.5], ["Cl", "2i", 0.2733, 0.9763, 0.2938], ["Cl", "2i", 0.4031, 0.1993, 0.7702]], "relaxed_in": "r²SCAN+rVV10", "starting_structure": "a measured one from the Crystallography Open Database"}, "values": {"sites": {"C1": {"Vzz_1e21_V_per_m2": 3.06, "asymmetry": 0.12}, "C2": {"Vzz_1e21_V_per_m2": 2.22, "asymmetry": 0.65}, "C3": {"Vzz_1e21_V_per_m2": 2.01, "asymmetry": 0.47}, "C4": {"Vzz_1e21_V_per_m2": 1.47, "asymmetry": 0.84}, "C5": {"Vzz_1e21_V_per_m2": -2.44, "asymmetry": 0.53}, "C6": {"Vzz_1e21_V_per_m2": 2.43, "asymmetry": 0.27}, "C7": {"Vzz_1e21_V_per_m2": 1.42, "asymmetry": 0.49}, "C8": {"Vzz_1e21_V_per_m2": -3.37, "asymmetry": 0.73}, "C9": {"Vzz_1e21_V_per_m2": 0.78, "asymmetry": 0.4}, "C10": {"Vzz_1e21_V_per_m2": 1.1, "asymmetry": 0.28}, "C11": {"Vzz_1e21_V_per_m2": -3.54, "asymmetry": 0.67}, "C12": {"Vzz_1e21_V_per_m2": 0.8, "asymmetry": 0.43}, "C13": {"Vzz_1e21_V_per_m2": 2.23, "asymmetry": 0.34}, "C14": {"Vzz_1e21_V_per_m2": 0.82, "asymmetry": 0.22}, "H1": {"Vzz_1e21_V_per_m2": 2.9, "asymmetry": 0.19, "isotope": "2H", "quadrupole_coupling_size_MHz": 0.201, "highest_NQR_line_MHz": 0.16}, "H2": {"Vzz_1e21_V_per_m2": 2.69, "asymmetry": 0.03, "isotope": "2H", "quadrupole_coupling_size_MHz": 0.186, "highest_NQR_line_MHz": 0.141}, "H3": {"Vzz_1e21_V_per_m2": 2.83, "asymmetry": 0.07, "isotope": "2H", "quadrupole_coupling_size_MHz": 0.195, "highest_NQR_line_MHz": 0.15}, "H4": {"Vzz_1e21_V_per_m2": 2.77, "asymmetry": 0.07, "isotope": "2H", "quadrupole_coupling_size_MHz": 0.191, "highest_NQR_line_MHz": 0.147}, "H5": {"Vzz_1e21_V_per_m2": 2.78, "asymmetry": 0.03, "isotope": "2H", "quadrupole_coupling_size_MHz": 0.192, "highest_NQR_line_MHz": 0.145}, "H6": {"Vzz_1e21_V_per_m2": 2.59, "asymmetry": 0.04, "isotope": "2H", "quadrupole_coupling_size_MHz": 0.179, "highest_NQR_line_MHz": 0.136}, "H7": {"Vzz_1e21_V_per_m2": 2.7, "asymmetry": 0.05, "isotope": "2H", "quadrupole_coupling_size_MHz": 0.187, "highest_NQR_line_MHz": 0.142}, "H8": {"Vzz_1e21_V_per_m2": 2.77, "asymmetry": 0.02, "isotope": "2H", "quadrupole_coupling_size_MHz": 0.191, "highest_NQR_line_MHz": 0.145}, "H9": {"Vzz_1e21_V_per_m2": 3.39, "asymmetry": 0.18, "isotope": "2H", "quadrupole_coupling_size_MHz": 0.234, "highest_NQR_line_MHz": 0.186}, "H10": {"Vzz_1e21_V_per_m2": 2.82, "asymmetry": 0.02, "isotope": "2H", "quadrupole_coupling_size_MHz": 0.195, "highest_NQR_line_MHz": 0.148}, "H11": {"Vzz_1e21_V_per_m2": 2.8, "asymmetry": 0.03, "isotope": "2H", "quadrupole_coupling_size_MHz": 0.194, "highest_NQR_line_MHz": 0.147}, "H12": {"Vzz_1e21_V_per_m2": 3.04, "asymmetry": 0.2, "isotope": "2H", "quadrupole_coupling_size_MHz": 0.21, "highest_NQR_line_MHz": 0.168}, "H13": {"Vzz_1e21_V_per_m2": 2.76, "asymmetry": 0.04, "isotope": "2H", "quadrupole_coupling_size_MHz": 0.191, "highest_NQR_line_MHz": 0.145}, "H14": {"Vzz_1e21_V_per_m2": 2.75, "asymmetry": 0.03, "isotope": "2H", "quadrupole_coupling_size_MHz": 0.19, "highest_NQR_line_MHz": 0.144}, "H15": {"Vzz_1e21_V_per_m2": 2.79, "asymmetry": 0.04, "isotope": "2H", "quadrupole_coupling_size_MHz": 0.192, "highest_NQR_line_MHz": 0.146}, "H16": {"Vzz_1e21_V_per_m2": 2.85, "asymmetry": 0.09, "isotope": "2H", "quadrupole_coupling_size_MHz": 0.197, "highest_NQR_line_MHz": 0.152}, "H17": {"Vzz_1e21_V_per_m2": 2.74, "asymmetry": 0.03, "isotope": "2H", "quadrupole_coupling_size_MHz": 0.19, "highest_NQR_line_MHz": 0.144}, "N1": {"Vzz_1e21_V_per_m2": -5.79, "asymmetry": 0.47, "isotope": "14N", "quadrupole_coupling_size_MHz": 2.86, "highest_NQR_line_MHz": 2.49}, "N2": {"Vzz_1e21_V_per_m2": -7.78, "asymmetry": 0.45, "isotope": "14N", "quadrupole_coupling_size_MHz": 3.84, "highest_NQR_line_MHz": 3.31}, "S": {"Vzz_1e21_V_per_m2": 18.6, "asymmetry": 0.76, "isotope": "33S", "quadrupole_coupling_size_MHz": 31.2, "highest_NQR_line_MHz": 17.0}, "Br1": {"Vzz_1e21_V_per_m2": 7.04, "asymmetry": 0.89, "isotope": "79Br", "quadrupole_coupling_size_MHz": 52.5, "highest_NQR_line_MHz": 29.6}, "Br2": {"Vzz_1e21_V_per_m2": 8.39, "asymmetry": 0.41, "isotope": "79Br", "quadrupole_coupling_size_MHz": 62.7, "highest_NQR_line_MHz": 32.2}, "Cl1": {"Vzz_1e21_V_per_m2": 35.0, "asymmetry": 0.15, "Vzz_axis": "towards a neighbouring C", "isotope": "35Cl", "quadrupole_coupling_size_MHz": 69.1, "highest_NQR_line_MHz": 34.7}, "Cl2": {"Vzz_1e21_V_per_m2": 35.0, "asymmetry": 0.12, "Vzz_axis": "towards a neighbouring C", "isotope": "35Cl", "quadrupole_coupling_size_MHz": 69.1, "highest_NQR_line_MHz": 34.6}}}, "ground_state": {"method": "r²SCAN+rVV10", "program": "dft", "energy_above_hull_meV_per_atom": 181, "magnetic_order": "none"}, "notes_on_the_results": {"notes": ["By Löwdin's projections, Cl1's p orbital along the axis of Vzz holds 1.27 electrons, and the two across it 1.93 each on average; Cl2's p orbital along the axis of Vzz holds 1.28 electrons, and the two across it 1.94 each on average. These counts move charge from anions to cations, so they compare only between sites with like neighbours, and to about 0.03 electron. In our tests such counts followed large changes of a gradient, but not always those of about 10%.", "Where the asymmetry is near 1, Vzz's sign and axis say little."]}, "run_times": {"this_property": ["r²SCAN+rVV10 single point with electric field gradients (74 atoms, 60 k-points): 28 s on 16 vCPUs (AMD EPYC).", "r²SCAN+rVV10 single point (74 atoms, 60 k-points): 79 s on 16 vCPUs (Intel Xeon).", "Together these used 29 vCPU-minutes."]}}